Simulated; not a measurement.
{"formula": "Rh2Cu5", "space_group": "C2/c", "property": "plasma frequency and Fermi velocity", "method": {"name": "r²SCAN", "program": "The DFT code and BoltzTraP2 26.3.1", "known_error": "In our tests on 28 metals, its plasma frequencies missed the measured ones by 13% in the median and were mostly too high, most of all in the magnets Fe and FeSn, at 1.7 and 2.6 times the measured."}, "notes": ["BoltzTraP2 interpolated the bands from 896 irreducible k-points. The sums over the Fermi surface are at 300 K, without spin–orbit coupling. The plasma frequency is Drude's, unscreened. All electrons are taken to have one mean free path λ, which isn't calculated. Correlations that make electrons heavier are left out."], "structure": {"cell": {"a": 11.435, "b": 4.451, "c": 6.752, "beta": 93.27}, "sites": [["Rh", "8f", 0.0727, 0.171, 0.1088], ["Cu", "4e", 0, 0.6667, 0.25], ["Cu", "8f", 0.147, 0.334, 0.4664], ["Cu", "8f", 0.2147, 0.1704, 0.8192]], "relaxed_in": "r²SCAN", "starting_structure": "a calculated one from the Alexandria database"}, "values": {"plasma_frequency_eV": 2.88, "rms_fermi_velocity_1e5_m_per_s": 2.2, "resistivity_times_mean_free_path_1e-16_ohm_m2": 14.4, "lowest_plasma_frequency_eV": 2.45, "highest_plasma_frequency_eV": 3.15, "resistivity_times_mean_free_path_along_best_axis_1e-16_ohm_m2": 12.5, "resistivity_times_mean_free_path_along_worst_axis_1e-16_ohm_m2": 18.6}, "ground_state": {"method": "r²SCAN", "program": "dft", "energy_above_hull_meV_per_atom": 61, "magnetic_order": "none"}, "notes_on_the_results": {"notes": ["The plasma frequency is 3.15 eV at 19° from the normal to the bc plane, 3.00 along b and 2.45 at 19° from c, with a root mean square of 2.88. On their own k-mesh, these sums have 0.81 states per eV and atom at the Fermi level.", "The resistivity times λ is 12.5 × 10⁻¹⁶ Ω m² at 19° from the normal to the bc plane, 13.5 along b and 18.6 at 19° from c, with a harmonic mean of 14.4."]}, "run_times": {"this_property": ["r²SCAN single point with band energies, 6 runs (14 atoms, 288 k-points): from 24 s (bands at 137 k-points) to 80 s (bands at 448 k-points) on 16 vCPUs (Intel Xeon), summing to 4.2 min.", "BoltzTraP2, band interpolation and Boltzmann transport, 3 runs (14 atoms, 11 bands): from 7 s (137 irreducible k-points) to 10 s (896 irreducible k-points) on 4 vCPUs (AMD EPYC), summing to 25 s.", "Together these used 69 vCPU-minutes."]}}